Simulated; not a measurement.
{"series": "Responses to fields and strains: HfO2 with n Si on cation sites, in a cell of 32 formula units, as a (001) film at 0% strain", "what_changes": "the number n", "about": "These values are gathered from the members' own records, and the series may have further members that aren't given here. A pair of members is compared in the methods that have both. The methods disagree on it if two put it in opposite orders, each by more than any stated margin, and it's otherwise too close to tell if one is within that margin. Signs are counted likewise. A percentage is null where the mean size is within the margin. Agreement between methods doesn't show that they're right.", "quantities": [{"quantity": "the polar phase's static permittivity normal to the film", "methods_and_checks": ["DFT, for one domain at 0 K, from structures that the learned potential PET-MAD proposed. Each functional has its own relaxations. Against measurements, the static permittivity of stress-free cells in r²SCAN+rVV10 had errors of −31 to +145% (8 values) in HfO2 and its alloys and −11 to +27% (6 values) in ZrO2 and its alloys."], "members": [{"member": "n = 0 (Hf32O64)", "r²SCAN+rVV10": 21.3, "r²SCAN": 22.0, "PBEsol": 22.2, "LDA": 20.9}, {"member": "n = 2 (Hf30Si2O64)", "r²SCAN+rVV10": 25.9, "r²SCAN": 27.3, "PBEsol": 27.0, "LDA": 25.5}], "agreement": {"margin": 0.3, "all methods": {"on_each_member's_sign": {"agree": 2, "disagree": 0}, "on_each_pair's_order": {"agree": 1, "disagree": 0}}, "r²SCAN against r²SCAN+rVV10": {"on_each_member's_sign": {"agree": 2, "disagree": 0}, "on_each_pair's_order": {"agree": 1, "disagree": 0}, "mean_difference": 1.05, "mean_absolute_difference_as_percent_of_the_mean_size": 4.4, "mean_absolute_difference_in_changes_between_members_as_percent_of_their_mean_size": 15.2}, "PBEsol against r²SCAN+rVV10": {"on_each_member's_sign": {"agree": 2, "disagree": 0}, "on_each_pair's_order": {"agree": 1, "disagree": 0}, "mean_difference": 1.0, "mean_absolute_difference_as_percent_of_the_mean_size": 4.2, "mean_absolute_difference_in_changes_between_members_as_percent_of_their_mean_size": 4.3}, "LDA against r²SCAN+rVV10": {"on_each_member's_sign": {"agree": 2, "disagree": 0}, "on_each_pair's_order": {"agree": 1, "disagree": 0}, "mean_difference": -0.4, "mean_absolute_difference_as_percent_of_the_mean_size": 1.7, "mean_absolute_difference_in_changes_between_members_as_percent_of_their_mean_size": 0.0}}}, {"quantity": "the polar phase's e33, in C/m²", "methods_and_checks": ["DFT, for one domain at 0 K, from structures that the learned potential PET-MAD proposed. Each functional has its own relaxations. Signs are for an axis along the polarisation, as counted from the fluorite structure. This quantity wasn't checked against measurements in HfO2 or ZrO2."], "members": [{"member": "n = 0 (Hf32O64)", "r²SCAN+rVV10": -1.4, "r²SCAN": -1.28, "PBEsol": -1.34, "LDA": -1.47}, {"member": "n = 2 (Hf30Si2O64)", "r²SCAN+rVV10": -1.92, "r²SCAN": -2.05, "PBEsol": -1.8, "LDA": -1.78}], "agreement": {"margin": 0.015, "all methods": {"on_each_member's_sign": {"agree": 2, "disagree": 0}, "on_each_pair's_order": {"agree": 1, "disagree": 0}}, "r²SCAN against r²SCAN+rVV10": {"on_each_member's_sign": {"agree": 2, "disagree": 0}, "on_each_pair's_order": {"agree": 1, "disagree": 0}, "mean_difference": -0.005, "mean_absolute_difference_as_percent_of_the_mean_size": 7.5, "mean_absolute_difference_in_changes_between_members_as_percent_of_their_mean_size": 48.1}, "PBEsol against r²SCAN+rVV10": {"on_each_member's_sign": {"agree": 2, "disagree": 0}, "on_each_pair's_order": {"agree": 1, "disagree": 0}, "mean_difference": 0.09, "mean_absolute_difference_as_percent_of_the_mean_size": 5.4, "mean_absolute_difference_in_changes_between_members_as_percent_of_their_mean_size": 11.5}, "LDA against r²SCAN+rVV10": {"on_each_member's_sign": {"agree": 2, "disagree": 0}, "on_each_pair's_order": {"agree": 1, "disagree": 0}, "mean_difference": 0.035, "mean_absolute_difference_as_percent_of_the_mean_size": 6.3, "mean_absolute_difference_in_changes_between_members_as_percent_of_their_mean_size": 40.4}}}, {"quantity": "the polar phase's d33 with its plane clamped, in pm/V", "methods_and_checks": ["DFT, for one domain at 0 K, from structures that the learned potential PET-MAD proposed. Each functional has its own relaxations. Signs are for an axis along the polarisation, as counted from the fluorite structure. This quantity wasn't checked against measurements in HfO2 or ZrO2."], "members": [{"member": "n = 0 (Hf32O64)", "r²SCAN+rVV10": -3.42, "r²SCAN": -3.11, "PBEsol": -3.42, "LDA": -3.64}, {"member": "n = 2 (Hf30Si2O64)", "note": "Its own record lists a doubt. The polar phase's softest strain has a modulus of 51 GPa in r²SCAN+rVV10, 34 GPa in r²SCAN, 49 GPa in PBEsol and 65 GPa in LDA, so the constants d that involve it are uncertain.", "r²SCAN+rVV10": -4.91, "r²SCAN": -5.42, "PBEsol": -4.82, "LDA": -4.49}], "agreement": {"margin": 0.05, "all methods": {"on_each_member's_sign": {"agree": 2, "disagree": 0}, "on_each_pair's_order": {"agree": 1, "disagree": 0}}, "r²SCAN against r²SCAN+rVV10": {"on_each_member's_sign": {"agree": 2, "disagree": 0}, "on_each_pair's_order": {"agree": 1, "disagree": 0}, "mean_difference": -0.1, "mean_absolute_difference_as_percent_of_the_mean_size": 9.8, "mean_absolute_difference_in_changes_between_members_as_percent_of_their_mean_size": 55.0}, "PBEsol against r²SCAN+rVV10": {"on_each_member's_sign": {"agree": 2, "disagree": 0}, "on_each_pair's_order": {"agree": 1, "disagree": 0}, "mean_difference": 0.045, "mean_absolute_difference_as_percent_of_the_mean_size": 1.1, "mean_absolute_difference_in_changes_between_members_as_percent_of_their_mean_size": 6.0}, "LDA against r²SCAN+rVV10": {"on_each_member's_sign": {"agree": 2, "disagree": 0}, "on_each_pair's_order": {"agree": 1, "disagree": 0}, "mean_difference": 0.1, "mean_absolute_difference_as_percent_of_the_mean_size": 7.7, "mean_absolute_difference_in_changes_between_members_as_percent_of_their_mean_size": 43.0}}}, {"quantity": "the tetragonal phase's static permittivity normal to the film, with its fourfold axis in the film's plane", "methods_and_checks": ["DFT, for one domain at 0 K, from structures that the learned potential PET-MAD proposed. Each functional has its own relaxations. Against measurements, the static permittivity of stress-free cells in r²SCAN+rVV10 had errors of −31 to +145% (8 values) in HfO2 and its alloys and −11 to +27% (6 values) in ZrO2 and its alloys."], "members": [{"member": "n = 0 (Hf32O64)", "r²SCAN+rVV10": 127.6, "r²SCAN": 194.8, "PBEsol": 144.3, "LDA": 93.1}, {"member": "n = 2 (Hf30Si2O64)", "note": "In every method the tetragonal cell has distorted with the cell's own period, and only 43% of the Hf and Zr that could have eight bonds keep them. That can halve its permittivity.", "r²SCAN+rVV10": 32.4, "r²SCAN": 32.0, "PBEsol": 33.7, "LDA": 32.6}], "agreement": {"margin": 0.9, "all methods": {"on_each_member's_sign": {"agree": 2, "disagree": 0}, "on_each_pair's_order": {"agree": 1, "disagree": 0}}, "r²SCAN against r²SCAN+rVV10": {"on_each_member's_sign": {"agree": 2, "disagree": 0}, "on_each_pair's_order": {"agree": 1, "disagree": 0}, "mean_difference": 33.4, "mean_absolute_difference_as_percent_of_the_mean_size": 42.3, "mean_absolute_difference_in_changes_between_members_as_percent_of_their_mean_size": 71.0}, "PBEsol against r²SCAN+rVV10": {"on_each_member's_sign": {"agree": 2, "disagree": 0}, "on_each_pair's_order": {"agree": 1, "disagree": 0}, "mean_difference": 9.0, "mean_absolute_difference_as_percent_of_the_mean_size": 11.3, "mean_absolute_difference_in_changes_between_members_as_percent_of_their_mean_size": 16.2}, "LDA against r²SCAN+rVV10": {"on_each_member's_sign": {"agree": 2, "disagree": 0}, "on_each_pair's_order": {"agree": 1, "disagree": 0}, "mean_difference": -17.1, "mean_absolute_difference_as_percent_of_the_mean_size": 21.7, "mean_absolute_difference_in_changes_between_members_as_percent_of_their_mean_size": 36.4}}}]}